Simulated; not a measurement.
{"formula": "Ag2SiSe3", "space_group": "Cmc2_1", "property": "dielectric response", "method": {"name": "r²SCAN perturbation theory for the field, and r²SCAN+rVV10 finite displacements for the vibrations, at 0 K", "program": "dft", "known_error": "In our tests against measurements, in r²SCAN, electronic permittivities over 5, in transition metals' compounds, were typically 16% too high (12 crystals), and static ones under 20 in those compounds were 13% off (10, mostly measured at room temperature)."}, "notes": ["In our tests on crystals that have gaps under 1.5 eV and no Pb or Bi, the electronic permittivity was up to 40% off.", "The indices and the reflectance, at normal incidence, hold well below the gap and above the vibrations, and the polarisability is by Clausius and Mossotti's relation. A single permittivity is a mean over directions, and the single index and the reflectance follow from the mean electronic permittivity. The principal indices are listed lowest first, and the birefringence is their spread.", "Tensors have x along a and y in the plane of a and b, and a Born tensor is that of the atom at its site's listed position, with a row for each direction of the field. An element's sites are numbered in the structure's order.", "The listed frequencies are harmonic, at Γ and transverse, with each degenerate set given once. Stability away from Γ wasn't calculated.", "The static permittivity is for a cell that keeps its shape, so it leaves out any part from a piezoelectric strain.", "The remaining notes are on the crystal's structure and ground state.", "r²SCAN+rVV10 puts Cu's and Ag's filled d levels too high, so such a compound's gap is typically 0.6 to 1.1 eV too narrow, and can close."], "caution": "Some of these results are doubtful; see the notes after them.", "structure": {"cell": {"a": 11.922, "b": 7.333, "c": 6.635}, "sites": [["Ag", "8b", 0.1435, 0.1347, 0], ["Si", "4a", 0, 0.3433, 0.4625], ["Se", "4a", 0, 0.3645, 0.8232], ["Se", "8b", 0.1601, 0.2025, 0.3851]], "relaxed_in": "r²SCAN+rVV10", "starting_structure": "a calculated one, made by putting other elements into a structure from the Materials Project or the Crystallography Open Database and relaxing it with the learned potential PET-OMat"}, "values": {"static_permittivity": 10.5, "electronic_permittivity": 7.59, "ionic_permittivity": 2.91, "refractive_index": 2.76, "principal_refractive_indices": [2.684, 2.733, 2.849], "birefringence": 0.165, "reflectance_below_the_gap": 0.219, "electronic_polarisability_Å3_per_formula_unit": 23.8, "static_permittivity_tensor": [[10.2, 0, 0], [0, 9.69, 0], [0, 0, 11.6]], "electronic_permittivity_tensor": [[7.2, 0, 0], [0, 7.47, 0], [0, 0, 8.11]], "born_charges_e": [{"site": "Ag", "mean": 1.16, "tensor": [[1.12, 0.06, -0.06], [0.07, 1.18, 0], [-0.08, 0.08, 1.18]]}, {"site": "Si", "mean": 2.91, "tensor": [[2.8, 0, 0], [0, 2.84, 0.47], [0, -0.36, 3.1]]}, {"site": "Se1", "mean": -1.83, "tensor": [[-0.69, 0, 0], [0, -2.08, -0.97], [0, -0.87, -2.72]]}, {"site": "Se2", "mean": -1.7, "tensor": [[-2.18, 0.45, 0.26], [0.64, -1.56, -0.23], [0.26, -0.15, -1.37]]}], "infrared_active_frequencies_cm-1": [25, 38, 39, 42, 51, 58, 77, 100, 117, 120, 143, 157, 161, 163, 170, 176, 178, 179, 204, 224, 308, 336, 393, 396, 452], "permittivity_that_each_adds": [0.25, 0.01, 0.01, 0.03, 0.04, 0.12, 0.68, 0.12, 0.15, 0.02, 0.01, 0.05, 0.03, 0.19, 0.07, 0.01, 0.03, 0.03, 0.03, 0.0, 0.51, 0.06, 0.25, 0.02, 0.21], "other_optical_frequencies_cm-1": [17, 29, 74, 100, 115, 160, 170, 457], "highest_polar_longitudinal_frequency_cm-1": 472}, "ground_state": {"method": "r²SCAN+rVV10", "program": "dft", "energy_above_hull_meV_per_atom": 40, "magnetic_order": "none"}, "notes_on_the_results": {"notes": ["The least direct gap is only 1.24 eV in r²SCAN+rVV10, whose gaps are usually too narrow, so the electronic permittivity and the figures that grow with it may be too large. In our tests r²SCAN's ε∞ was 7% above measurement in GaAs, but 29% in Cu₂O, whose band edge has d states.", "Of the 2.91 that the ions add to the mean permittivity, 0.68 comes from the vibration at 77 cm⁻¹ (kinetic energy 58% Ag and 38% Se), 0.51 from that at 308 cm⁻¹ (72% Si and 28% Se) and 0.25 from that at 393 cm⁻¹ (84% Si and 16% Se). The lowest vibration that adds 0.1 or more is at 25 cm⁻¹ (65% Ag and 33% Se), and adds 0.25. The polar vibrations' mean frequency, weighted by what each adds and taken over inverse squares, is 67 cm⁻¹.", "The lowest optical vibration's kinetic energy is 78% Ag and 22% Se, and the highest one's 83% Si and 17% Se.", "The lowest frequency is too near zero to tell whether the crystal would distort, since for such a vibration a real one under 20 cm⁻¹ can't be told from an imaginary one.", "The remaining notes are on the crystal's structure and ground state.", "Another structure of this formula, one built by analogy with a form of Ag₂SiS₃, in space group P2_1/c, lies 18 meV per atom below the crystal."]}, "run_times": {"this_property": ["r²SCAN+rVV10 finite-difference Γ-point phonons with their ground state (12 atoms, 96 k-points): 2.5 min on 16 vCPUs (AMD EPYC).", "r²SCAN DFPT permittivity and Born charges with their ground state (12 atoms, 96 k-points, 600-point k-mesh for the density and further k-points of its own for the field's response): 4.4 min on 16 vCPUs (AMD EPYC).", "Together these used 1.8 vCPU-hours."]}}